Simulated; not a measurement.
{"formula": "C7H9ClO3", "space_group": "P2_1", "property": "refractive index and optical absorption", "method": {"name": "r²SCAN+rVV10 by independent particles, moved to HSE06's gap, without excitons, local fields, phonons or spin–orbit coupling", "program": "dft", "known_error": "In our tests on three crystals of molecules or rare-gas atoms the refractive index was 6 to 9% too high, partly because their relaxed cells are denser than the measured ones."}, "notes": ["Local fields, which are strong in a molecule or a molecular ion, would lower the index most along its bonds, and can halve the birefringence, though they hardly changed a carbonate's.", "The onsets rest on HSE06's gap, which is too narrow in such crystals, and leave out excitons, which lower a real edge and so take back much of that error, or reverse it. In our two tests, that gap lay 0.3 and 0.4 eV above the measured edge of absorption.", "Coordinates of k are in the reciprocal axes of the conventional cell.", "The remaining notes are on the crystal's structure and ground state.", "In a crystal of molecules, the gap in r²SCAN+rVV10 was typically 35 to 45% narrower than by G₀W₀ in our tests."], "structure": {"cell": {"a": 11.803, "b": 4.642, "c": 13.915, "beta": 93.35}, "sites": [["C", "2a", -0.0043, 0, 0.212], ["C", "2a", 0.0381, 0.8737, 0.3065], ["C", "2a", 0.0387, 0.8321, 0.1265], ["C", "2a", 0.1239, 0.6844, 0.3181], ["C", "2a", 0.1631, 0.7434, 0.1414], ["C", "2a", 0.1846, 0.5867, 0.2361], ["C", "2a", 0.2049, 0.5766, 0.0563], ["C", "2a", 0.2582, 0.0464, 0.6779], ["C", "2a", 0.3023, 0.072, 0.7774], ["C", "2a", 0.3175, 0.1496, 0.606], ["C", "2a", 0.4074, 0.2522, 0.7974], ["C", "2a", 0.4318, 0.2933, 0.6208], ["C", "2a", 0.4624, 0.2015, 0.8971], ["C", "2a", 0.4884, 0.1993, 0.7172], ["H", "2a", 0.0273, 0.2214, 0.2087], ["H", "2a", 0.0288, 0.9716, 0.0628], ["H", "2a", 0.1057, 0.1327, 0.8797], ["H", "2a", 0.1548, 0.6873, 0.8147], ["H", "2a", 0.1508, 0.599, 0.3882], ["H", "2a", 0.1552, 0.3805, 0.0436], ["H", "2a", 0.1765, 0.9435, 0.6642], ["H", "2a", 0.1975, 0.7081, 0.9914], ["H", "2a", 0.2115, 0.9455, 0.1507], ["H", "2a", 0.2936, 0.5153, 0.0697], ["H", "2a", 0.3793, 0.4776, 0.7906], ["H", "2a", 0.4018, 0.2374, 0.952], ["H", "2a", 0.418, 0.5272, 0.6242], ["H", "2a", 0.4015, 0.384, 0.2803], ["H", "2a", 0.4349, 0.8299, 0.2697], ["H", "2a", 0.4929, -0.0199, 0.904], ["H", "2a", 0.4955, 0.9025, 0.4954], ["H", "2a", 0.4659, 0.8476, 0.0896], ["O", "2a", 0.0275, 0.0789, 0.889], ["O", "2a", 0.1239, 0.4986, 0.795], ["O", "2a", 0.2547, 0.9527, 0.8433], ["O", "2a", 0.2538, 0.3883, 0.2456], ["O", "2a", 0.4836, 0.4026, 0.2862], ["O", "2a", 0.5037, 0.2298, 0.5462], ["Cl", "2a", 0.0286, 0.4972, 0.5948], ["Cl", "2a", 0.2639, 0.1295, 0.4887]], "relaxed_in": "r²SCAN+rVV10", "starting_structure": "a measured one from the Crystallography Open Database"}, "values": {"refractive_index_at_long_wavelengths": 1.67, "electronic_permittivity": 2.8, "refractive_index_at_589_nm": 1.71, "refractive_index_at_589_nm_by_polarisation": {"along b": 1.65, "at 31° from a": 1.66, "at 27° from c": 1.8}, "birefringence_at_long_wavelengths": 0.126, "birefringence_at_589_nm": 0.145, "abbe_number": 28, "onset_of_direct_absorption_at_1_per_μm_eV": 4.42, "onset_above_band_gap_eV": 0.03, "onset_of_direct_absorption_at_10_per_μm_eV": 4.82, "direct_absorption_at_589_nm_per_μm": 0, "efficiency_of_an_ideal_solar_cell_0.5_μm_thick_by_direct_absorption_percent": 0.0}, "ground_state": {"method": "r²SCAN+rVV10", "program": "dft", "energy_above_hull_meV_per_atom": 236, "magnetic_order": "none"}, "notes_on_the_results": {"notes": ["Every transition is moved up by 1.20 eV, which makes the least direct gap 4.42 eV, as in HSE06. The band gap in HSE06 is 4.40 eV, and without phonons nothing is absorbed between the two.", "The transition across r²SCAN+rVV10's least direct gap, at a point near k = (0, 0.43, 0.44), is weak: its Kane energy 2|p|²/m is 0.06 eV, as a mean over polarisations. That is summed over the 2 transitions within about 0.03 eV of the lowest. The first transition at that point whose mean Kane energy is 1 eV or more lies 0.46 eV higher.", "The polarisations' onsets lie close together: their spread, from where one reaches 1 per μm to where all do, is 0.02 eV.", "Up to 11 eV, the mean ε₂, smoothed by 0.1 eV, has peaks of 3.9 at 5.1 eV and 1.0 at 7.3 eV.", "The remaining notes are on the crystal's structure and ground state.", "Its volume ends 9% smaller than in the measured structure from which it began. The calculation leaves out thermal and zero-point expansion."]}, "run_times": {"this_property": ["HSE06 single point with band energies (80 atoms, 8 k-points, bands at 7 k-points): 86 s on 32 vCPUs (Intel Xeon).", "r²SCAN+rVV10 single point with independent-particle optics (80 atoms, 30 k-points, 312 bands, k·p interpolation between the k-points): 97 s on 16 vCPUs (Intel Xeon).", "r²SCAN+rVV10 single point with independent-particle optics (80 atoms, 30 k-points, 1 k-point for the optics, 110 empty bands): 83 s on 16 vCPUs (Intel Xeon).", "Together these used 94 vCPU-minutes."]}}